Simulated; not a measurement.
{"formula": "CaLa5Ga3", "space_group": "P6_3/mcm", "property": "electric field gradients and quadrupole couplings", "method": {"name": "r²SCAN", "program": "dft", "known_error": "In our tests on 74 crystals, 83 quadrupole couplings of various elements lay typically 10% from the measured ones, and within 25% four times in five, though small ones can be far off."}, "notes": ["The gradients are for atoms at rest. Vzz is the tensor's principal value of largest size. A coupling is the size of eQVzz/h, for the isotope's tabulated quadrupole moment Q (Stone, IAEA, INDC(NDS)-0833, 2021). A site's number counts its element's sites in the structure's order."], "caution": "Some of these results are doubtful; see the notes after them.", "structure": {"cell": {"a": 9.321, "c": 6.954}, "sites": [["Ca", "2b", 0, 0, 0], ["La", "4d", "1/3", "2/3", 0], ["La", "6g", 0.3372, 0, 0.25], ["Ga", "6g", 0.6745, 0, 0.25]], "relaxed_in": "r²SCAN", "starting_structure": "a calculated one from the Alexandria database"}, "values": {"sites": {"Ca": {"Vzz_1e21_V_per_m2": -0.05, "asymmetry": 0.0, "isotope": "43Ca", "quadrupole_coupling_size_MHz": 0.046, "highest_NQR_line_MHz": 0.01}, "La1": {"Vzz_1e21_V_per_m2": 4.66, "asymmetry": 0.0, "isotope": "139La", "quadrupole_coupling_size_MHz": 23.2, "highest_NQR_line_MHz": 4.97}, "La2": {"Vzz_1e21_V_per_m2": 8.25, "asymmetry": 0.91, "isotope": "139La", "quadrupole_coupling_size_MHz": 41.1, "highest_NQR_line_MHz": 8.03}, "Ga": {"Vzz_1e21_V_per_m2": 0.98, "asymmetry": 0.99, "isotope": "69Ga", "quadrupole_coupling_size_MHz": 4.07, "highest_NQR_line_MHz": 2.34}}}, "ground_state": {"method": "r²SCAN", "program": "dft", "energy_above_hull_meV_per_atom": 38, "magnetic_order": "none"}, "notes_on_the_results": {"notes": ["At Ga, a coarser mesh of k-points changes the gradient by 8%.", "By Löwdin's projections, Ga's p orbital along the axis of Vzz holds 0.82 electrons, and the two across it 0.81 each on average. These counts move charge from anions to cations, so they compare only between sites with like neighbours, and to about 0.03 electron. In our tests an imbalance of under 0.2 electron followed the gradient poorly.", "At Ca, La1 and La2, a coarser mesh of k-points may change the gradient by up to a quarter, or by 0.04 × 10²¹ V/m² where it is small.", "Where the asymmetry is near 1, Vzz's sign and axis say little."]}, "run_times": {"this_property": ["r²SCAN single point with electric field gradients (18 atoms, 441 k-points): 20 s on 16 vCPUs (Intel Xeon).", "r²SCAN single point with electric field gradients (18 atoms, 189 k-points): 66 s on 4 vCPUs (Intel Xeon).", "r²SCAN single point (18 atoms, 189 k-points): 1.7 min on 4 vCPUs (Intel Xeon).", "Together these used 16 vCPU-minutes."]}}